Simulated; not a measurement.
{"formula": "PbSO4", "space_group": "Pnma", "property": "elastic stiffness", "method": {"name": "r²SCAN, from the stresses under small strains with the atoms relaxed, at 0 K", "program": "dft", "known_error": "In our tests of r²SCAN on semiconductors and insulators without moments, the bulk modulus was typically 6% from the measured one (167 crystals), and the shear modulus 4%, mostly too high (57)."}, "notes": ["The values leave out spin–orbit coupling.", "The remaining notes are on the crystal's structure and ground state.", "The gap in r²SCAN is typically 20 to 30% too narrow, by our tests.", "With spin–orbit coupling a gap in r²SCAN is usually too narrow, so it needn't be nearer the real one than the gap without."], "caution": "Some of these results are doubtful; see the notes after them.", "structure": {"cell": {"a": 8.456, "b": 5.417, "c": 6.983}, "sites": [["Pb", "4c", 0.1914, 0.25, 0.1696], ["S", "4c", 0.065, 0.25, 0.6822], ["O", "4c", 0.1957, 0.25, 0.5408], ["O", "4c", 0.4087, 0.25, 0.9081], ["O", "8d", 0.0815, 0.0264, 0.806]], "relaxed_in": "r²SCAN", "starting_structure": "a measured one from the Crystallography Open Database"}, "values": {"bulk_modulus_GPa": null, "shear_modulus_GPa": null, "young_modulus_GPa": null, "poisson_ratio": null, "elastically_stable": null, "elastic_constants_GPa": null, "density_g_per_cm3": 6.3}, "measured": ["Measured: density 6.324 g/cm³ (anglesite, 298 K, X-ray cell volume).", "Measured: density 6.23 g/cm³.", "Measured: density 6.36 g/cm³ (anglesite)."], "ground_state": {"method": "r²SCAN", "program": "dft", "energy_above_hull_meV_per_atom": 0, "magnetic_order": "none"}, "notes_on_the_results": {"notes": ["A strain of about 1% moves atoms by up to 0.22 Å, too far for the stresses to be taken as linear in it, so there are no reliable elastic constants. The crystal is very soft along that motion, or unstable. Atoms of the site O2, counting that element's sites in the structure's order, move furthest, one of them roughly along [02−1], under the strain ε₁ = +1%, ε₄ = +1.5% (x along a and y in the plane of a and b).", "A linear fit to the stresses all the same gives, in GPa, C₁₁ = 90.9, C₁₂ = 47.5, C₁₃ = 36.3, C₂₂ = 88.8, C₂₃ = 25.1, C₃₃ = 96.0, C₄₄ = −1.4, C₅₅ = 30.9, C₆₆ = 20.9 (atoms relaxed under strains of about 1%, x along a and y in the plane of a and b). By those the crystal would be mechanically unstable, but such a fit can't show that it is. These numbers may be far off, and don't count as results."]}, "run_times": {"this_property": ["r²SCAN relaxation in a fixed cell for the elastic constants, 5 runs (24 atoms, 72 k-points): from 73 s to 3.6 min (both of those: 6 steps) on 4 vCPUs, summing to 13 min.", "r²SCAN relaxation in a fixed cell for the elastic constants (24 atoms, 72 k-points, 6 steps): 22 s on 16 vCPUs (AMD EPYC).", "Together these used 56 vCPU-minutes."]}}